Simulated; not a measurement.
{"formula": "Nd2WO6", "space_group": "P2_12_12_1", "property": "piezoelectric response", "method": {"name": "r²SCAN, from the Berry phases and stresses of strained cells, the Born charges and the vibrations at Γ, at 0 K", "program": "our DFT code", "known_error": "In our tests of r²SCAN on three crystals like wurtzite, d₃₃ was 2 to 20% from the measured one, and a soft crystal's coefficients, or those whose electrons' and atoms' parts largely cancel, can be much further off; none of those tests used our PAW files with 4f in the core."}, "notes": ["The coefficients are the independent ones of one domain, in Voigt's notation, with x along a and y in the plane of a and b. e is for a held strain, and d for a free crystal. Both change sign in the inverted crystal.", "The values leave out spin–orbit coupling.", "The remaining notes are on the crystal's structure and ground state.", "Nd is calculated as trivalent, with its 4f electrons held in the core, so their moment and levels are left out. Its PAW file is pslibrary's, regenerated with an added f projector that was set by agreement with VASP.", "The gap in r²SCAN is usually too narrow, but the 4f levels that are left out, above all Pr's and Tb's, can really lie inside a wide gap, and make the real one narrower still.", "The ground state's values with spin–orbit coupling are our DFT code's without it, plus the changes that VASP finds in r²SCAN, since our DFT code can't add it with our PAW files that hold 4f electrons in the core."], "structure": {"cell": {"a": 5.394, "b": 9.315, "c": 10.202}, "sites": [["Nd", "4a", 0.0253, 0.104, 0.4626], ["Nd", "4a", 0.0301, 0.2191, 0.8693], ["W", "4a", 0.0423, 0.4957, 0.3513], ["O", "4a", 0.066, 0.8505, 0.0244], ["O", "4a", 0.1708, 0.9504, 0.2848], ["O", "4a", 0.1842, 0.636, 0.241], ["O", "4a", 0.1939, 0.6355, 0.8219], ["O", "4a", 0.2195, 0.1098, 0.0642], ["O", "4a", 0.2476, 0.4102, 0.9897]], "relaxed_in": "r²SCAN", "starting_structure": "a calculated one from the Materials Project"}, "values": {"largest_longitudinal_e_C_per_m2": 0.2, "largest_longitudinal_d_pC_per_N": 1.8, "largest_shear_d_pC_per_N": 11.2, "size_of_hydrostatic_d_pC_per_N": 0.0, "largest_longitudinal_g_mV_m_per_N": 11.0, "largest_thickness_coupling_k2_percent": 0.1, "largest_shear_thickness_coupling_k2_percent": 1.2, "largest_clamped_film_e31f_C_per_m2": 0.64, "largest_harvesting_figure_GPa": 2.6, "e_C_per_m2": {"e14": 0.03, "e25": 0.64, "e36": -0.16}, "d_pC_per_N": {"d14": 0.5, "d25": 11.2, "d36": -2.4}, "elastic_constants_GPa": {"C11": 214, "C12": 95.6, "C13": 107, "C22": 207, "C23": 87.2, "C33": 201, "C44": 51.4, "C55": 57.3, "C66": 65.6}}, "ground_state": {"method": "r²SCAN", "program": "our DFT code", "energy_above_hull_meV_per_atom": 0, "magnetic_order_without_4f_moments": "none"}, "notes_on_the_results": {"notes": ["The longitudinal e is largest in size along (x, y, z) = (0.58, 0.58, 0.58), at +0.20 C/m². Of that, +0.04 comes from the electrons with the atoms held, and +0.16 from the atoms' shifts, to which the vibration at 131 cm⁻¹ (49% Nd, 38% O and 13% W, by kinetic energy) gives +0.10.", "A plate's most nearly longitudinal thickness vibration has a coupling k² of up to 0.1%, with the plate's normal along (x, y, z) = (0.54, 0.58, 0.61). Along it, the static permittivity with the cell held is 18.0, and the stiffness against stretching is 209 GPa. A shear thickness vibration's k² is up to 1.2%, with the normal along (x, y, z) = (0.69, 0.73, 0.00). Its motion is along (x, y, z) = (0.00, 0.00, 1.00), with an e of 0.33 C/m² in size and a stiffness at zero field of 54.2 GPa. The static permittivity along that normal is 19.0.", "In a film that its substrate holds in the plane, the transverse coefficient e₃₁,f, which is the charge on its faces for a stretch in the plane, is up to 0.64 C/m² in size, with the film's normal along b. With that normal, e₃₁,f is −0.64 C/m² for a stretch along (x, y, z) = (0.71, 0.00, −0.71), against +0.64 for one across that. Of the −0.64, −0.14 comes from the electrons with the atoms held, and −0.50 from the atoms' shifts, to which the vibration at 131 cm⁻¹ (49% Nd, 38% O and 13% W, by kinetic energy) gives −0.25. The harvesting figure e₃₁,f²/ε is up to 2.6 GPa, with the normal along b, where the film's relative permittivity is 18.0.", "In size, the largest longitudinal d is 1.8 pC/N, along (x, y, z) = (0.58, 0.58, 0.58). The largest voltage coefficient g of a plate with electrodes on its faces, which is d over the free crystal's permittivity, both along its normal, is 11.0 mV m/N, along (x, y, z) = (0.56, 0.56, 0.60). The largest shear coefficient of any cut is 11.2 pC/N in size, with the field along b, and the shear in the plane normal to the field. The crystal isn't polar, so an equal pressure on all sides gives no polarisation."]}, "run_times": {"this_property": ["Our DFT code, r²SCAN DFPT Γ-point phonons, permittivity and Born charges with their ground state (36 atoms, 24 k-points, 96-point k-mesh for the field's response in a reduced basis): 53 min on 16 vCPUs (Intel Xeon).", "Our DFT code, r²SCAN single point with Berry-phase polarisation (36 atoms, 45 k-points): 99 s on 4 vCPUs (Intel Xeon).", "Our DFT code, r²SCAN single point with Berry-phase polarisation, 6 runs (36 atoms, 45 k-points): 31 to 50 s each on 16 vCPUs (Intel Xeon), summing to 4.0 min.", "Together these used 15 vCPU-hours."]}}